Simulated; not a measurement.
{"formula": "MgHgSe2", "space_group": "P2_1/m", "property": "band gap", "method": {"name": "HSE06, without phonons or spin–orbit coupling, but for the values that name the coupling", "program": "dft", "known_error": "In our tests on 150 semiconductors to which it gave 1 to 4 eV, HSE06 missed the measured gap by 0.3 eV on average, and was up to about 1 eV too narrow in ionic ones."}, "notes": ["The change that spin–orbit coupling makes to the gap is from HSE06 made self-consistent with it."], "caution": "The crystal's structure or ground state is in some doubt; see the notes after the results.", "values": {"band_gap_eV": 1.36, "gap_type": "direct", "valence_top_at": "Γ", "conduction_bottom_at": "Γ", "least_direct_gap_eV": 1.36, "band_gap_with_spin_orbit_eV": 1.33, "least_direct_gap_with_spin_orbit_eV": 1.33}, "structure": {"cell": {"a": 4.024, "b": 6.781, "c": 7.113, "beta": 91.62}, "sites": [["Mg", "2a", 0, 0, 0], ["Hg", "2e", 0.3893, 0.25, 0.4735], ["Se", "2e", 0.5055, 0.25, 0.1281], ["Se", "2e", 0.9332, 0.25, 0.709]], "relaxed_in": "r²SCAN+rVV10", "starting_structure": "a calculated one from the Alexandria database"}, "ground_state": {"method": "r²SCAN+rVV10", "program": "dft", "energy_above_hull_meV_per_atom": 52, "band_gap_eV": 0.98, "band_gap_with_spin_orbit_eV": 0.96, "magnetic_order": "none"}, "notes_on_the_results": {"notes": ["The remaining notes are on the crystal's structure and ground state.", "Another structure of this formula, one from Alexandria in space group Pmn2_1, lies 18 meV per atom below the crystal."]}, "run_times": {"this_property": ["HSE06 single point with band energies (8 atoms, 84 k-points, bands at 3 k-points): 21 s on 16 vCPUs (AMD EPYC).", "HSE06 single point (8 atoms, 24 k-points): 9 s on 16 vCPUs (AMD EPYC).", "HSE06+SOC single point (8 atoms, 24 k-points): 54 s on 16 vCPUs (AMD EPYC).", "Together these used 22 vCPU-minutes."]}}